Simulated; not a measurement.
{"formula": "CuCoGaO4", "space_group": "Imma", "property": "relaxed structure and formation energy", "method": {"name": "r²SCAN+U (U = 3 eV on Cu and 2.3 eV on Co)", "program": "dft", "known_error": "On oxides, oxysalts and halides of mono- and divalent Cu in our tests, each left out of the fit of its elements' energies, it missed measured formation enthalpies by 0.02 eV per atom on average. Its competing phases and elements may have used any of our builds. Put on one zero, their energies agreed within 0.13 meV per atom in nine of ten, but about one magnetic run in fifty ended in another state."}, "notes": ["A learned potential took the relaxation's first steps, and DFT finished it. No distortion of lower symmetry was looked for, except any that an order of spins or orbitals brings, so the crystal may be unstable against one.", "The hull is built from a list of measured and predicted phases of these elements, in the same method. Most of those were relaxed by a learned potential and then loosely by DFT, which in a few left the potential's cell as it was.", "The energies of the metals with a U, and of O₂, F₂ and Cl₂, each have a shift that is fitted to measured formation enthalpies.", "A label such as O1 counts that element's sites, in the structure's order.", "Our list of phases has no other structure of this formula, so none was compared.", "Its gap is called direct or indirect in the zone of the magnetic cell, which is twice as large as the crystal's primitive cell and folds its bands.", "In our tests on ten oxides and oxychlorides of divalent Cu, the gap in r²SCAN with a U missed measured ones by 0.4 eV on average, and was from 1.0 too narrow to 0.4 too wide.", "r²SCAN+U can choose the wrong magnetic order, or give one to a crystal that really has none.", "Where Cu is beyond divalent, the gap and the moments can be false: r²SCAN with a U gave both to LaCuO₃, whose films are paramagnetic metals (Wang et al., arXiv:2504.07369, 2025)."], "caution": "Some of these results are doubtful; see the notes after them.", "structure": {"cell": {"a": 5.87, "b": 5.873, "c": 8.319}, "sites": [["Cu", "4c", 0.25, 0.25, 0.25], ["Co", "4e", 0, 0.25, 0.6248], ["Ga", "4a", 0, 0, 0], ["O", "8h", 0, 0.0193, 0.2378], ["O", "8i", 0.2257, 0.25, 0.0097]], "relaxed_in": "r²SCAN+U (U = 3 eV on Cu and 2.3 eV on Co)", "before_relaxation": {"source": "a calculated one from the Alexandria database", "space_group": "Imma", "cell": {"a": 5.922, "b": 5.939, "c": 8.464}, "sites": [["Cu", "4c", 0.25, 0.25, 0.25], ["Co", "4e", 0, 0.25, 0.6258], ["Ga", "4a", 0, 0, 0], ["O", "8h", 0, 0.0166, 0.2363], ["O", "8i", 0.2279, 0.25, 0.0076]]}}, "values": {"formation_energy_eV_per_atom": -1.384, "energy_above_hull_meV_per_atom": 61, "band_gap_eV": 0.59, "gap_is_direct": false, "least_direct_gap_eV": 0.62, "density_g_per_cm3": 5.93, "volume_Å3_per_atom": 10.24, "magnetic_order": "antiferromagnetic", "kind_of_order_is_decided_in_this_method": true, "net_moment_μB_per_formula_unit": 0.0, "dimensions_of_bonding": 3, "is_polar": false, "nearest_neighbours_Å": {"Co–O": 1.95, "Ga–O": 1.98, "Cu–O": 2.0}, "neighbours": {"Cu": "6 O at 2.00 Å [CuO₆ octahedron, angles 84 to 96°]", "Co": "4 O (2 at 1.95 and 2 at 1.96 Å) [CoO₄ tetrahedron]", "Ga": "6 O at 1.98 Å [GaO₆ octahedron, angles 84 to 96°]", "O1": "1 Co at 1.95 Å, 1 Ga at 1.98 Å and 2 Cu at 2.00 Å", "O2": "1 Co at 1.96 Å, 2 Ga at 1.98 Å and 1 Cu at 2.00 Å"}, "shortest_distances_of_other_pairs_Å": {"Cu–Cu": 2.93, "Ga–Ga": 2.94, "Cu–Ga": 2.94, "Co–Ga": 3.44, "Cu–Co": 3.44, "Co–Co": 3.6}, "lowest_mixture_of_other_formulas": [{"formula": "Ga2O3", "space_group": "C2/m", "share_of_atoms": 0.357, "formation_energy_eV_per_atom": -2.176, "structure_is_from": "the Materials Project"}, {"formula": "Co3O4", "space_group": "Fd-3m", "share_of_atoms": 0.333, "formation_energy_eV_per_atom": -1.309, "structure_is_from": "the Materials Project"}, {"formula": "CuO", "space_group": "C2/c", "share_of_atoms": 0.286, "formation_energy_eV_per_atom": -0.813, "structure_is_from": "the Materials Project"}, {"formula": "O2", "share_of_atoms": 0.024}], "energy_above_that_mixture_meV_per_atom": 61}, "notes_on_the_results": {"notes": ["Through its 6 O, Cu shares edges with 2 Cu and 4 Ga, and corners with 6 Co. Through its 4 O, Co shares corners with 6 Cu and 6 Ga. Through its 6 O, Ga shares edges with 4 Cu and 2 Ga, and corners with 6 Co.", "The formation energy is relative to Cu's fitted energy, Co's fitted energy, α-Ga and O₂'s fitted energy.", "Occupations of the d shells' natural orbitals, out of 1 for each spin, with U = 2.3 eV on Co and 3 eV on Cu: Cu, majority 1.00 × 3, 0.99 × 2 and minority 1.00 × 2, 0.99, 0.59, 0.54; Co, majority 0.99 × 4, 0.98 and minority 1.00, 0.95, 0.11 × 2, 0.10.", "The electrons with a U may settle in several states, and this is the lowest that a search found in this cell."]}, "run_times": {"relaxation_and_ground_state": ["The learned potential PET-OMat, first guess at the structure, which DFT may not use (14 atoms): 12 s on 4 vCPUs (AMD EPYC).", "r²SCAN+U single point, 14 runs: from 11 s (14 atoms, 72 k-points, spin-polarised) to 41 s (14 atoms, 200 k-points, spin-polarised, light settings) on 4 vCPUs (AMD EPYC), summing to 4.8 min.", "r²SCAN+U single point, 13 runs (spin-polarised): from 12 s (14 atoms, 200 k-points, light settings) to 35 s (28 atoms, 108 k-points, light settings) on 16 vCPUs (AMD EPYC), summing to 4.6 min.", "r²SCAN+U search for the lowest filling of the orbitals, 2 runs (spin-polarised, light settings): 21 s (28 atoms, 8 k-points) and 2.5 min (14 atoms, 16 k-points) on 4 vCPUs (AMD EPYC).", "r²SCAN+U relaxation, 3 runs (spin-polarised): from 19 s (28 atoms, 72 k-points, 5 steps) to 22 s (14 atoms, 300 k-points, 5 steps) on 16 vCPUs (AMD EPYC), summing to 62 s.", "r²SCAN+U single point with band energies, 3 runs (28 atoms, 288 k-points, spin-polarised): from 29 s (bands at 10 k-points) to 59 s (bands at 108 k-points) on 16 vCPUs (AMD EPYC), summing to 2.0 min.", "Together these used 2.6 vCPU-hours."]}}